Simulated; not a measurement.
{"formula": "LiBaNpF8", "space_group": "I-4", "property": "relaxed structure and formation energy", "method": {"name": "r²SCAN", "program": "dft", "known_error": "On compounds of Pa to Cm in our tests, with or without rVV10, it missed over 50 measured formation enthalpies by 0.07 to 0.08 eV per atom and 147 volumes by 2.2% on average."}, "notes": ["A learned potential took the relaxation's first steps, and DFT finished it. No distortion of lower symmetry was looked for, except any that an order of spins or orbitals brings, so the crystal may be unstable against one.", "The values with spin–orbit coupling rest on a further run, with no atom moved and the spins started along c. All the others leave it out. With Pa to Cm we haven't tested the coupling's effect on the formation energy against measurement, and it can differ much between functionals and between programs.", "The hull is built from a list of measured and predicted phases of these elements, in the same method. Most of those were relaxed by a learned potential and then loosely by DFT, which in a few left the potential's cell as it was.", "In our tests the cohesive energies of Th to Cm missed by up to 1 eV per atom.", "A label such as F1 counts that element's sites, in the structure's order.", "The formation energy is relative to bcc Li, bcc Ba, α-Np and F₂ molecules.", "Our list of phases has no other structure of this formula, so none was compared.", "A partly filled 5f shell has several states in r²SCAN, and a calculation can end in one that is up to 0.1 eV per atom above the lowest, with another gap and another ranking of the magnetic orders.", "The moments on neptunium are the spins alone, without the orbital moment, which opposes the spin and is usually as large or larger. The real moments on neptunium, and their order, may be quite different, or they may vanish.", "Neptunium has no stable isotope, so this crystal is radioactive.", "Its two gaps alone don't show whether spin–orbit coupling has inverted the bands.", "With spin–orbit coupling a gap in r²SCAN is usually too narrow, unless the bands are inverted, so it needn't be nearer the real one than the gap without.", "r²SCAN can choose the wrong magnetic order, or give one to a crystal that really has none."], "caution": "Some of these results are doubtful; see the notes after them.", "values": {"formation_energy_eV_per_atom": -3.665, "energy_above_hull_meV_per_atom": 35, "cohesive_energy_eV_per_atom": 5.03, "band_gap_eV": 0.75, "gap_is_direct": false, "least_direct_gap_eV": 0.79, "density_g_per_cm3": 5.12, "volume_Å3_per_atom": 15.71, "magnetic_order": "ferromagnetic", "kind_of_order_is_decided_in_this_method": false, "net_moment_μB_per_formula_unit": 2.0, "formation_energy_with_spin_orbit_eV_per_atom": -3.681, "band_gap_with_spin_orbit_eV": 0.44, "dimensions_of_bonding": 3, "is_polar": false, "nearest_neighbours_Å": {"Li–F": 1.9, "Np–F": 2.18, "Ba–F": 2.58}, "neighbours": {"Li": "4 F at 1.90 Å [LiF₄, with angles of 99 and 133°]", "Ba": "8 F (4 at 2.58 and 4 at 2.80 Å)", "Np": "8 F (4 at 2.18 and 4 at 2.19 Å) [NpF₈ triangular dodecahedron]", "F1": "1 Np at 2.19 Å and 1 Ba at 2.58 Å", "F2": "1 Li at 1.90 Å, 1 Np at 2.18 Å and 1 Ba at 2.80 Å"}, "shortest_distances_of_other_pairs_Å": {"Li–Np": 3.71}, "lowest_mixture_of_other_formulas": [{"formula": "Ba3NpF10", "space_group": "Cmcm", "share_of_atoms": 0.424, "formation_energy_eV_per_atom": -4.162, "structure_is_by_analogy": true}, {"formula": "LiNpF6", "space_group": "Fm-3m", "share_of_atoms": 0.242, "formation_energy_eV_per_atom": -3.503, "structure_is_from": "OQMD"}, {"formula": "NpF6", "space_group": "Pnma", "share_of_atoms": 0.212, "formation_energy_eV_per_atom": -3.303, "structure_is_from": "the Materials Project"}, {"formula": "LiF", "space_group": "Fm-3m", "share_of_atoms": 0.121, "formation_energy_eV_per_atom": -3.171, "structure_is_from": "the Materials Project"}], "energy_above_that_mixture_meV_per_atom": 35}, "structure": {"cell": {"a": 5.251, "c": 12.539}, "sites": [["Li", "2a", 0, 0, 0], ["Ba", "2c", 0, 0.5, 0.25], ["Np", "2b", 0, 0, 0.5], ["F", "8g", 0.1494, 0.2117, 0.6366], ["F", "8g", 0.1794, 0.7211, 0.0608]], "relaxed_in": "r²SCAN", "before_relaxation": {"source": "a calculated one, made by putting other elements into a structure from the Materials Project or the Crystallography Open Database and relaxing it with the learned potential PET-OMat", "space_group": "I-4", "cell": {"a": 5.353, "c": 12.569}, "sites": [["Li", "2a", 0, 0, 0], ["Ba", "2c", 0, 0.5, 0.25], ["Np", "2b", 0, 0, 0.5], ["F", "8g", 0.1502, 0.2088, 0.6342], ["F", "8g", 0.1852, 0.7259, 0.0646]]}}, "notes_on_the_results": {"notes": ["The lowest orders that were compared lie within 1 meV per magnetic atom of each other, so in this method the crystal would order only below about 10 K, if at all, unless other pairs of spins couple more strongly.", "Through its 4 F, Li shares corners with 4 Ba and 4 Np. Through its 8 F, Ba shares edges with 4 Np, and corners with 4 Li. Through its 8 F, Np shares edges with 4 Ba, and corners with 4 Li.", "The magnetic order is undecided, since the lowest states are too close to rank with confidence.", "The band gap is indirect, from the zone-boundary point k = (0, 0, 1) to a point near k = (0.17, 0.41, 0). Both edges of the gap belong to the majority spin. The least direct gap within one spin lies at a point near k = (0.11, 0.31, 0). r²SCAN puts the filled 5f levels of neptunium too high and the empty ones too low, so the real gap may be much wider than r²SCAN's, as it was by 1.5 to 2 eV in our tests of three dioxides. Here k is in the reciprocal axes of the conventional cell."]}, "run_times": {"relaxation_and_ground_state": ["r²SCAN single point, 5 runs (11 atoms): from 38 s (128 k-points, light settings) to 2.0 min (200 k-points, spin-polarised) on 4 vCPUs (Intel Xeon), summing to 6.3 min.", "r²SCAN single point, 8 runs (spin-polarised): from 10 s (22 atoms, 64 k-points, light settings) to 29 s (22 atoms, 128 k-points) on 16 vCPUs (AMD EPYC), summing to 2.9 min.", "r²SCAN relaxation (11 atoms, 128 k-points, spin-polarised, 5 steps): 35 s on 16 vCPUs (AMD EPYC).", "r²SCAN single point with band energies, 2 runs (11 atoms, 256 k-points, spin-polarised): 17 s (bands at 33 k-points) and 20 s (bands at 98 k-points) on 16 vCPUs (AMD EPYC).", "r²SCAN single point with band energies (11 atoms, 75 k-points, bands at 18 k-points, spin-polarised): 42 s on 4 vCPUs (Intel Xeon).", "r²SCAN+SOC single point with band energies, 2 runs (11 atoms, 75 k-points): 27 s (bands at 18 k-points) and 3.5 min (with a search for the band edges over many further k-points) on 16 vCPUs.", "Together these used 2.6 vCPU-hours."]}}